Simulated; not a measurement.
{"formula": "TiO(SO4)", "space_group": "Pnma", "property": "electric field gradients and quadrupole couplings", "method": {"name": "r²SCAN", "program": "dft", "known_error": "In our tests on 74 crystals, 83 quadrupole couplings of various elements lay typically 10% from the measured ones, and within 25% four times in five, though small ones can be far off."}, "notes": ["The gradients are for atoms at rest. Vzz is the tensor's principal value of largest size. A coupling is the size of eQVzz/h, for the isotope's tabulated quadrupole moment Q (Stone, IAEA, INDC(NDS)-0833, 2021). A site's number counts its element's sites in the structure's order.", "The remaining notes are on the crystal's structure and ground state.", "A real form can lie above another if it is made at high pressure or temperature. DFT can also misrank two forms, as r²SCAN puts rutile above anatase, and hcp Co above bcc.", "The gap in r²SCAN is typically 20 to 30% too narrow, by our tests."], "caution": "Some of these results are doubtful; see the notes after them.", "structure": {"cell": {"a": 11.115, "b": 5.254, "c": 6.585}, "sites": [["Ti", "4c", 0.0563, 0.25, 0.1564], ["S", "4c", 0.3449, 0.25, 0.9768], ["O", "4a", 0, 0, 0], ["O", "4c", 0.2146, 0.25, 0.0205], ["O", "4c", 0.4081, 0.25, 0.1741], ["O", "8d", 0.1257, 0.5189, 0.3641]], "relaxed_in": "r²SCAN", "starting_structure": "a measured one from the Crystallography Open Database"}, "values": {"sites": {"Ti": {"Vzz_1e21_V_per_m2": 3.51, "asymmetry": 0.5, "Vzz_axis": "towards a neighbouring O", "isotope": "49Ti", "quadrupole_coupling_size_MHz": 21.0, "highest_NQR_line_MHz": 4.38}, "S": {"Vzz_1e21_V_per_m2": 0.97, "asymmetry": 0.86, "isotope": "33S", "quadrupole_coupling_size_MHz": 1.63, "highest_NQR_line_MHz": 0.91}, "O1": {"Vzz_1e21_V_per_m2": -2.19, "asymmetry": 0.95, "isotope": "17O", "quadrupole_coupling_size_MHz": 1.35, "highest_NQR_line_MHz": 0.361}, "O2": {"Vzz_1e21_V_per_m2": 14.7, "asymmetry": 0.07, "isotope": "17O", "quadrupole_coupling_size_MHz": 9.13, "highest_NQR_line_MHz": 2.73}, "O3": {"Vzz_1e21_V_per_m2": 14.5, "asymmetry": 0.11, "isotope": "17O", "quadrupole_coupling_size_MHz": 8.95, "highest_NQR_line_MHz": 2.68}, "O4": {"Vzz_1e21_V_per_m2": 14.4, "asymmetry": 0.04, "isotope": "17O", "quadrupole_coupling_size_MHz": 8.93, "highest_NQR_line_MHz": 2.68}}}, "ground_state": {"method": "r²SCAN", "program": "dft", "energy_above_hull_meV_per_atom": 6, "magnetic_order": "none"}, "notes_on_the_results": {"notes": ["Where the asymmetry is near 1, Vzz's sign and axis say little.", "The remaining notes are on the crystal's structure and ground state.", "Its volume ends 6% larger than in the measured structure from which it began, which is beyond the usual error.", "The crystal lies 6 meV per atom above another structure of this formula, one from the Materials Project in space group C2/c."]}, "run_times": {"this_property": ["r²SCAN single point with electric field gradients (28 atoms, 108 k-points): 7 s on 16 vCPUs (AMD EPYC)."]}}